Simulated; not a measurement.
{"formula": "Ca3Ir2Ge3", "space_group": "Cmcm", "property": "orbital make-up of the electronic states", "method": {"name": "r²SCAN, with Löwdin's projections of the states", "program": "our DFT code", "known_error": "In our tests on 61 crystals, our DFT code and VASP agreed within 0.05 eV on a centre and 1 point on a share nine times in ten, but another choice of orbitals often changes a share by 10 to 60% of itself, and typically moves a centre by 0.1 eV, or by 0.3 for an early metal's d and 0.7 for a metal's p."}, "notes": ["Our DFT code projects the states on free atoms' orbitals, made orthogonal by Löwdin's method, and our own script averages over energy, so counts and shares are approximate.", "A shell's centre is the mean energy of the middle 80% of its filled states, over all its element's atoms, and its marks are the means around their 10% and 90% points. Its count includes its share of the bonds, so a formally empty shell has one too.", "Energies are from the Fermi level, and states are counted down to −12 eV, or −17 for Ge 4s and Ge 4p. A shell may have gaps between its marks, so its centre is a mean and needn't be a level. Weight in a distant band can pull a mark far out, and the centre too.", "Densities of states are of both spins, and are converged to about 5%, except beside narrow peaks and in dips. Those at the Fermi level are averaged over about 0.1 eV, so beside a steep edge they take in its tail.", "The rest of the states lies in shells that aren't named, such as most elements' outer s, or in no orbital, as between the atoms. Most metals' empty p shells aren't projected on, so their neighbours' counts and shares take in part of that weight.", "The empty d shell of Ca is projected on for the shares, and not for the counts.", "The d shell of Ca is wide enough to take in part of the neighbours' states, so its weight at the Fermi level can be too high.", "These states are calculated without spin–orbit coupling, which would split Ir 5d."], "structure": {"cell": {"a": 4.314, "b": 10.747, "c": 14.493}, "sites": [["Ca", "4c", 0, 0.1351, 0.25], ["Ca", "8f", 0, 0.4251, 0.1101], ["Ir", "8f", 0, 0.2888, 0.6013], ["Ge", "4c", 0, 0.8322, 0.25], ["Ge", "8f", 0, 0.1406, 0.0385]], "relaxed_in": "r²SCAN", "starting_structure": "a calculated one from the Alexandria database"}, "values": {"filled_shells": {"Ir 5d": {"electrons_per_atom": 8.3, "centre_eV": -2.67, "lower_mark_eV": -4.5, "upper_mark_eV": -1.0}, "Ge 4s": {"electrons_per_atom": 1.6, "centre_eV": -8.71, "lower_mark_eV": -10.2, "upper_mark_eV": -4.1}, "Ge 4p": {"electrons_per_atom": 3.3, "centre_eV": -2.85, "lower_mark_eV": -5.0, "upper_mark_eV": -0.4}}, "states_at_the_fermi_level_per_eV_per_atom": 0.52, "mean_states_per_eV_per_atom_in_ranges_from_the_fermi_level": {"−1.5 to 0 eV": 0.55, "−0.3 to 0 eV": 0.57, "0 to 0.3 eV": 0.49, "0 to 1.5 eV": 0.41}, "shares_at_the_fermi_level_percent": {"Ge 4p": 38, "Ir 5d": 29, "Ca 3d": 23, "Ge 4s": 2, "the rest": 9}, "states_at_the_fermi_level_per_eV_per_atom_of_its_element": {"Ca 3d": 0.31, "Ir 5d": 0.59, "Ge 4s": 0.031, "Ge 4p": 0.52}}, "ground_state": {"method": "r²SCAN", "program": "our DFT code", "energy_above_hull_meV_per_atom": 25, "magnetic_order": "none"}, "notes_on_the_results": {"notes": ["Within 1.5 eV of the Fermi level the density of states, per eV and atom and averaged over about 0.1 eV, is highest (0.78) at −0.60 eV. It stays above half of that from −0.93 to +0.97 eV. Within 1.5 eV of the Fermi level it is lowest (0.28) at +1.30 eV."]}, "run_times": {"this_property": ["Our DFT code, r²SCAN single point with density of states, 2 runs (16 atoms, 243 k-points, 1,280-point k-mesh for the density of states): 45 to 49 s each on 16 vCPUs (AMD EPYC).", "Of these, the runs added for the analysis of the shells (methods run: r²SCAN) used 13 vCPU-minutes.", "Of these, the runs added for the analysis of the Fermi level (methods run: r²SCAN) used 12 vCPU-minutes.", "A calculation may also rest on runs that weren't added for it."]}}